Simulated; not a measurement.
{"series": "I on As's site in different crystals", "what_changes": "the host, in order of its band gap", "about": "These values are gathered from the members' own records, and the series may have further members that aren't given here. A pair of members is compared in the methods that have both. The methods disagree on it if two put it in opposite orders, each by more than any stated margin, and it's otherwise too close to tell if one is within that margin. Signs are counted likewise. A percentage is null where the mean size is within the margin. Agreement between methods doesn't show that they're right.", "quantities": [{"quantity": "the donor level, at which it stops being positive, in eV below the conduction-band bottom", "methods_and_checks": ["Each member is one guest atom in a supercell at one k-point, corrected for the cell's size, and usually by a larger cell in r²SCAN, which in narrow gaps has four. With VASP its structures were searched for in PBEsol and relaxed in r²SCAN, with rVV10 where that is named. The hybrids HSE06 and DD-RSH-CAM, in our DFT code, start mainly from those and from each other's, and r²SCAN's levels are set against HSE06's band edges, so the three aren't independent. Spin–orbit coupling is left out. Where an element has several sites, members may be on different ones. A value that isn't settled is left out, and the members' own records have further doubts. On 104 measured levels r²SCAN was 14% of the gap off on average, which passed our mark. It missed on 3d metals on a site and in Ge. On 105 measured levels HSE06 was 13% of the gap off on average, which passed our mark. It missed on 3d metals on a site, on interstitials and in Ge. On 98 measured levels DD-RSH-CAM was 16% of the gap off on average, which passed our mark. It missed on 3d metals on a site, on interstitials, in Ge, on single acceptors, on interstitial hydrogen and on 3d metals. The tests of the method as it's run here weren't blind: the calculation, and our rules for which values count, were refined after results on those cases had been seen, though nothing was fitted to them. In earlier blind tests against measurement, all three passed our mark on hydrogen and missed it on single donors, and r²SCAN passed it on 3d metals and missed it on single acceptors. A level in the gap is never negative, so the tally of signs says nothing here."], "members": [{"member": "InAs (F-43m)", "note": "A hydrogen-like model gives it in each method.", "r²SCAN+rVV10": 0.0, "HSE06": 0.0, "DD-RSH-CAM": 0.0}, {"member": "In3AlAs4 (P-43m)", "note": "A hydrogen-like model gives it in each method.", "r²SCAN+rVV10": 0.0, "HSE06": 0.0, "DD-RSH-CAM": 0.0}, {"member": "GaAs (F-43m)", "note": "A hydrogen-like model gives it in r²SCAN and HSE06. It isn't settled in DD-RSH-CAM.", "r²SCAN": 0.01, "HSE06": 0.0}, {"member": "Al2SbAs (P-4m2)", "note": "A hydrogen-like model gives it in r²SCAN+rVV10 and HSE06. It isn't settled in DD-RSH-CAM.", "r²SCAN+rVV10": 0.02, "HSE06": 0.02}, {"member": "Ga7AlAs8 (F-43m)", "note": "It is (+2/0) in each method.", "r²SCAN": 0.15, "HSE06": 0.06, "DD-RSH-CAM": 0.27}, {"member": "Al4Sb3As (P-43m)", "r²SCAN+rVV10": 0.11, "HSE06": 0.18, "DD-RSH-CAM": 0.26}, {"member": "Ga3AlAs4 (P-43m)", "note": "It is (+2/0) in each method.", "r²SCAN": 0.29, "HSE06": 0.23, "DD-RSH-CAM": 0.42}, {"member": "BAs (F-43m)", "r²SCAN": 0.3, "HSE06": 0.34, "DD-RSH-CAM": 0.37}, {"member": "Al8SbAs7 (F-43m)", "note": "A spread carrier makes it less sure in HSE06 and DD-RSH-CAM.", "r²SCAN": 0.24, "HSE06": 0.2, "DD-RSH-CAM": 0.26}, {"member": "GaAlAs2 (P-4m2)", "note": "It is (+2/0) in each method.", "r²SCAN": 0.45, "HSE06": 0.39, "DD-RSH-CAM": 0.5}, {"member": "AlAs (F-43m)", "r²SCAN": 0.27, "HSE06": 0.3, "DD-RSH-CAM": 0.38}, {"member": "InAl3As4 (P-43m)", "note": "It is (+2/0) in HSE06 and DD-RSH-CAM.", "r²SCAN": 0.46, "HSE06": 0.47, "DD-RSH-CAM": 0.52}], "agreement": {"margin": 0.05, "all methods": {"on_each_member's_sign": {"agree": 8, "disagree": 0, "too_close_to_tell": 4}, "on_each_pair's_order": {"agree": 41, "disagree": 0, "too_close_to_tell": 14}}, "DD-RSH-CAM against HSE06": {"on_each_member's_sign": {"agree": 8, "disagree": 0, "too_close_to_tell": 2}, "on_each_pair's_order": {"agree": 34, "disagree": 0, "too_close_to_tell": 11}, "mean_difference": 0.081, "mean_absolute_difference_as_percent_of_the_mean_size": 37.3, "mean_absolute_difference_in_changes_between_members_as_percent_of_their_mean_size": 42.6}, "r²SCAN against HSE06": {"on_each_member's_sign": {"agree": 7, "disagree": 0, "too_close_to_tell": 1}, "on_each_pair's_order": {"agree": 21, "disagree": 0, "too_close_to_tell": 7}, "mean_difference": 0.0225, "mean_absolute_difference_as_percent_of_the_mean_size": 17.1, "mean_absolute_difference_in_changes_between_members_as_percent_of_their_mean_size": 29.5}, "r²SCAN+rVV10 against HSE06": {"on_each_member's_sign": {"agree": 1, "disagree": 0, "too_close_to_tell": 3}, "on_each_pair's_order": {"agree": 3, "disagree": 0, "too_close_to_tell": 3}, "mean_difference": -0.0175, "mean_absolute_difference_as_percent_of_the_mean_size": null, "mean_absolute_difference_in_changes_between_members_as_percent_of_their_mean_size": 37.5}}}, {"quantity": "formation energy from the elements at 0 K, with the Fermi level in mid-gap, in eV", "methods_and_checks": ["The guest comes from its element at 0 K, and any atom that it replaces returns to its own, so no compound limits their chemical potentials. The Fermi level is in the middle of HSE06's gap, and each method has its own lowest charge there. The elements have r²SCAN's structures and magnetic orders in each method, but for weak moments and moves worth under 0.05 eV, and any change that r²SCAN found in a larger supercell is added in each. Unless it's noted otherwise, the r²SCAN and rev-vdW-DF2 values are VASP's, shifted by our DFT code's difference from it on single points in r²SCAN. The HSE06 value comes from the same code and supercells as its levels, with no dispersion forces. The rev-vdW-DF2 value comes from single points in VASP on r²SCAN's structures and spins, at each charge within 0.5 eV of the lowest in r²SCAN. HSE06's and rev-vdW-DF2's formation energies haven't been checked against measurements."], "members": [{"member": "InAs (F-43m)", "r²SCAN+rVV10": 0.07, "HSE06": 0.05, "rev-vdW-DF2": 0.09}, {"member": "In3AlAs4 (P-43m)", "r²SCAN+rVV10": 0.65, "HSE06": 0.63, "rev-vdW-DF2": 0.65}, {"member": "GaAs (F-43m)", "r²SCAN": 1.82, "HSE06": 1.72, "rev-vdW-DF2": 1.74}, {"member": "Al2SbAs (P-4m2)", "r²SCAN+rVV10": 1.63, "HSE06": 1.69, "rev-vdW-DF2": 1.59}, {"member": "Ga7AlAs8 (F-43m)", "r²SCAN": 1.9, "HSE06": 1.77, "rev-vdW-DF2": 1.8}, {"member": "Al4Sb3As (P-43m)", "r²SCAN+rVV10": 1.74, "HSE06": 1.81, "rev-vdW-DF2": 1.7}, {"member": "Ga3AlAs4 (P-43m)", "r²SCAN": 1.93, "HSE06": 1.82, "rev-vdW-DF2": 1.84}, {"member": "BAs (F-43m)", "note": "The charge in mid-gap is +1 in r²SCAN, +2 in HSE06, +1 in rev-vdW-DF2.", "r²SCAN": 5.76, "HSE06": 5.73, "rev-vdW-DF2": 5.55}, {"member": "Al8SbAs7 (F-43m)", "r²SCAN": 1.96, "HSE06": 1.93, "rev-vdW-DF2": 1.88}, {"member": "GaAlAs2 (P-4m2)", "r²SCAN": 1.96, "HSE06": 1.87, "rev-vdW-DF2": 1.88}, {"member": "AlAs (F-43m)", "r²SCAN": 1.95, "HSE06": 1.88, "rev-vdW-DF2": 1.87}, {"member": "InAl3As4 (P-43m)", "r²SCAN": 1.92, "HSE06": 1.86, "rev-vdW-DF2": 1.83}], "agreement": {"margin": 0.1, "all methods": {"on_each_member's_sign": {"agree": 11, "disagree": 0, "too_close_to_tell": 1}, "on_each_pair's_order": {"agree": 40, "disagree": 0, "too_close_to_tell": 26}}, "rev-vdW-DF2 against HSE06": {"on_each_member's_sign": {"agree": 11, "disagree": 0, "too_close_to_tell": 1}, "on_each_pair's_order": {"agree": 40, "disagree": 0, "too_close_to_tell": 26}, "mean_difference": -0.0283, "mean_absolute_difference_as_percent_of_the_mean_size": 2.7, "mean_absolute_difference_in_changes_between_members_as_percent_of_their_mean_size": 6.6}, "r²SCAN against HSE06": {"on_each_member's_sign": {"agree": 8, "disagree": 0}, "on_each_pair's_order": {"agree": 10, "disagree": 0, "too_close_to_tell": 18}, "mean_difference": 0.0775, "mean_absolute_difference_as_percent_of_the_mean_size": 3.3, "mean_absolute_difference_in_changes_between_members_as_percent_of_their_mean_size": 4.3}, "r²SCAN+rVV10 against HSE06": {"on_each_member's_sign": {"agree": 3, "disagree": 0, "too_close_to_tell": 1}, "on_each_pair's_order": {"agree": 6, "disagree": 0}, "mean_difference": -0.0225, "mean_absolute_difference_as_percent_of_the_mean_size": 4.1, "mean_absolute_difference_in_changes_between_members_as_percent_of_their_mean_size": 5.5}}}]}